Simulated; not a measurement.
{"formula": "Ti6NiRh5", "space_group": "Immm", "property": "magnetic ground state among collinear orders", "method": {"name": "r²SCAN", "program": "dft", "known_error": "On metals of V to Ni other than oxides and halides in our tests, it told rightly whether a magnet has a net moment or is an antiferromagnet in 82 of 96, made strong magnets' net moments 14% too large on average, and gave moments to 13 of 22 that have no magnetic order. Its competing phases and elements may have used any of our builds. Put on one zero, their energies agreed within 0.13 meV per atom in nine of ten, but about one magnetic run in fifty ended in another state."}, "notes": ["The moments are spins alone, and a site's is that within a sphere whose radius is about 0.4 of its atom's shortest bond.", "A label such as Ti1 counts that element's sites, in the structure's order.", "Plain r²SCAN's moments in the antiferromagnetic metals that we tested were about right where the measured ones are large, but 1 to 2 μB too high where those are about 2 μB or less. Plain r²SCAN also gives moments, small or large, to many metals that have no magnetic order."], "caution": "Some of these results are doubtful; see the notes after them.", "values": {"magnetic_order": "antiferromagnetic", "kind_of_order_is_decided_in_this_method": true, "net_moment_μB_per_formula_unit": 0.0, "site_moments_μB": {"Ti1": [0.18, -0.18], "Ti2": [0.09, -0.09], "Ni": [0.44, -0.44], "Rh1": [0.06, -0.06]}, "list_of_orders": [{"order": "the ground state's order (spins opposed in none of the Ti1–Ti1 pairs at 3.42 Å, none of the Ni–Ni pairs at 4.14 Å, none of the Ni–Ti1 pairs at 6.44 Å, all at 6.46 Å and none of the Ni–Ni pairs at 6.74 Å)", "energy_meV_per_magnetic_atom": -9.2}, {"order": "spins opposed in all of the Ti1–Ti1 pairs at 3.42 Å, none of the Ni–Ni pairs at 4.14 Å, none of the Ni–Ti1 pairs at 6.44 Å, half at 6.46 Å and all of the Ni–Ni pairs at 6.74 Å", "energy_meV_per_magnetic_atom": -6.2}, {"order": "spins opposed in all of the Ni–Ni pairs at 4.14 Å and none at 6.74 Å (no moment on Ti)", "energy_meV_per_magnetic_atom": -6.0}, {"order": "parallel spins (0.1 μB on Ti)", "energy_meV_per_magnetic_atom": 0}]}, "structure": {"cell": {"a": 4.145, "b": 6.744, "c": 12.453}, "sites": [["Ti", "4g", 0, 0.2466, 0], ["Ti", "8l", 0, 0.2516, 0.3355], ["Ni", "2b", 0, 0.5, 0.5], ["Rh", "2c", 0.5, 0.5, 0], ["Rh", "4i", 0, 0, 0.1624], ["Rh", "4j", 0.5, 0, 0.331]], "relaxed_in": "r²SCAN", "starting_structure": "a calculated one from the Alexandria database"}, "ground_state": {"method": "r²SCAN", "program": "dft", "energy_above_hull_meV_per_atom": 39}, "notes_on_the_results": {"notes": ["By their coarse meshes of k-points, the list's energies can be several meV off.", "Spins are parallel out to 6.74 Å, and opposed in all of the Ni–Ni pairs at 7.38 Å and in none at 7.92 Å. The spins form alternating (001) layers, 6.2 Å apart. DFT often gives a metal weak moments that the real one lacks, so this one's may not be real.", "This is the lowest state found from six collinear starts. The list's distances and energies, per Ni, are from rougher runs with fewer k-points, on the structure relaxed from parallel spins. With the full k-points, and relaxed only where that promised a gain, this state lies 5.8 meV per Ni below parallel spins. Relaxing this order promised next to no gain, so its structure is the one to which the parallel start relaxed. The list leaves out further states, from +4.3 up."]}}